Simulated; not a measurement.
{"formula": "TiPd14In", "space_group": "P4/mmm", "property": "orbital make-up of the electronic states", "method": {"name": "r²SCAN, with Löwdin's projections of the states", "program": "our DFT code", "known_error": "In our tests on 61 crystals, our DFT code and VASP agreed within 0.05 eV on a centre and 1 point on a share nine times in ten, but another choice of orbitals often changes a share by 10 to 60% of itself, and typically moves a centre by 0.1 eV, or by 0.3 for an early metal's d and 0.7 for a metal's p."}, "notes": ["Our DFT code projects the states on free atoms' orbitals, made orthogonal by Löwdin's method, and our own script averages over energy, so counts and shares are approximate.", "A shell's centre is the mean energy of the middle 80% of its filled states, over all its element's atoms, and its marks are the means around their 10% and 90% points. Its count includes its share of the bonds, so a formally empty shell has one too.", "Energies are from the Fermi level, and states are counted down to −12 eV, or −17 for Ti 3d, In 5s and In 5p. A shell may have gaps between its marks, so its centre is a mean and needn't be a level. Weight in a distant band can pull a mark far out, and the centre too.", "Densities of states are of both spins, and are converged to about 5%, except beside narrow peaks and in dips. Those at the Fermi level are averaged over about 0.1 eV, so beside a steep edge they take in its tail.", "The rest of the states lies in shells that aren't named, such as most elements' outer s, or in no orbital, as between the atoms. Most metals' empty p shells aren't projected on, so their neighbours' counts and shares take in part of that weight.", "These states are calculated without spin–orbit coupling, which would split In 5p."], "values": {"filled_shells": {"Ti 3d": {"electrons_per_atom": 2.5, "centre_eV": -2.66, "lower_mark_eV": -4.7, "upper_mark_eV": -0.7}, "Pd 4d": {"electrons_per_atom": 9.3, "centre_eV": -2.63, "lower_mark_eV": -4.6, "upper_mark_eV": -0.6}, "In 5s": {"electrons_per_atom": 1.1, "centre_eV": -6.6, "lower_mark_eV": -7.9, "upper_mark_eV": -1.7}, "In 5p": {"electrons_per_atom": 2.0, "centre_eV": -3.88, "lower_mark_eV": -5.5, "upper_mark_eV": -1.3}}, "states_at_the_fermi_level_per_eV_per_atom": 0.85, "mean_states_per_eV_per_atom_in_ranges_from_the_fermi_level": {"−1.5 to 0 eV": 1.54, "−0.3 to 0 eV": 1.22, "0 to 0.3 eV": 0.69, "0 to 1.5 eV": 0.55}, "shares_at_the_fermi_level_percent": {"Pd 4d": 84, "Ti 3d": 3, "In 5p": 2, "In 5s": 1, "the rest": 10}, "states_at_the_fermi_level_per_eV_per_atom_of_its_element": {"Ti 3d": 0.44, "Pd 4d": 0.82, "In 5s": 0.084, "In 5p": 0.28}}, "structure": {"cell": {"a": 5.598, "c": 7.739}, "sites": [["Ti", "1a", 0, 0, 0], ["Pd", "1b", 0, 0, 0.5], ["Pd", "1d", 0.5, 0.5, 0.5], ["Pd", "2e", 0, 0.5, 0.5], ["Pd", "2f", 0, 0.5, 0], ["Pd", "8r", 0.2455, 0.2455, 0.2466], ["In", "1c", 0.5, 0.5, 0]], "relaxed_in": "r²SCAN", "starting_structure": "a calculated one from the Alexandria database"}, "ground_state": {"method": "r²SCAN", "program": "our DFT code", "energy_above_hull_meV_per_atom": 31, "magnetic_order": "none"}, "notes_on_the_results": {"notes": ["Within 1.5 eV of the Fermi level the density of states, per eV and atom and averaged over about 0.1 eV, is highest (2.03) at the lower end of that range. Within 1.5 eV of the Fermi level it is lowest (0.37) at +0.85 eV."]}, "run_times": {"this_property": ["Our DFT code, r²SCAN single point with density of states (16 atoms, 245 k-points, 1,296-point k-mesh for the density of states): 39 s on 16 vCPUs (Intel Xeon)."]}}